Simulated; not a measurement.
{"material": "amorphous SiO₂/largely crystalline HfO₂ with an oxide layer of 75% Sr and 25% V", "family": "dipole layers between amorphous silica and largely crystalline hafnia", "design": {"dopant": "V", "codopant": "Sr", "share": 75}, "added_cations_1e14_per_cm2": {"Sr": 5.44, "V": 1.81}, "method": "Learned potentials made this structure. NEP89 quenched the two films, and PET-MAD relaxed them, and then, with every mass set to 25 u, melted the middle of the stack at 5000 K, held it at 3200 K for 4.5 ps, cooled it to 1400 K in 9 ps and then to 100 K, and relaxed it. r²SCAN at 500 eV (PAW, Γ point, dipole correction) then relaxed it for up to 12 steps, towards 0.12 eV/Å. Atoms tagged 0 stayed where the potentials put them, and those tagged 2 moved as one body. The undoped stacks' and crystalline oxides' values were calculated beforehand in the DFT code, with the same PAW files. A threshold shift is the vacuum step of a blank, which is the same stack with a layer of HfO₂, less this stack's.", "check_against_measurements": "This method missed its check: for six elements, differences between mean shifts were 0.32 V off, where 0.25 was allowed and predicting no change gives 0.44. That supports a large change's direction, and not its size. The other quantities are unchecked. Measured with Sr alone, in other stacks: the most negative of five caps of unknown dose (Kirsch et al., Applied Physics Letters, 2008), whose shifts were 0.25 to 0.6 V in size (Sivasubramani et al., VLSI Symposium 2007). No measured shift was compared for V.", "limits": "There is no silicon channel, gate metal or fixed charge, and the layer was put at the interface by hand. The potentials have no explicit long-range electrostatics. PET-MAD's energies favour large dipoles more than r²SCAN's do, so it probably exaggerates differences between layers. The slab's free faces can set its gap. The melt's height is fixed by an assumed volume for each oxide, which the added thickness mostly repeats.", "note": "This is one small glass. Its step scatters from glass to glass by 0.6 to 1.2 V, depending on the layer, so only the mean of many is a prediction. A state's shares are as the DFT code divides it among the atoms, and another division would give other shares.", "zero_of_the_shifts": "The blank only adds HfO₂ to HfO₂, which should shift nothing, yet its vacuum step lies 0.26 ± 0.05 V from that of the stack with no layer, for an unknown cause. So the zero of these shifts is unsure by about that much, and those from the blank were mostly more negative than the measured ones.", "threshold_shift_of_all_cells_V": {"mean": -0.966, "standard_error": 0.083, "cells": 128, "mean_from_the_stack_with_no_layer": -0.702}, "r2SCAN": {"vacuum_step_hafnia_less_silica_eV": 0.814, "slab_gap_eV": 1.494, "highest_filled_state_shares": {"Si": 0.0, "O": 0.95, "Hf": 0.05, "Sr": 0.0, "V": 0.0}, "lowest_empty_state_shares": {"Si": 0.01, "O": 0.29, "Hf": 0.01, "Sr": 0.0, "V": 0.68}, "threshold_shift_V": -3.118, "largest_force_left_eV_per_angstrom": 0.292, "dopants": {"Sr": {"effective_coordination_number": 5.04, "oxygen_bond_angstrom": 2.497, "share_of_its_oxygens_on_Si": 0.62, "share_of_its_oxygens_on_Hf": 0.52}, "V": {"effective_coordination_number": 3.78, "oxygen_bond_angstrom": 1.704, "share_of_its_oxygens_on_Si": 0.38, "share_of_its_oxygens_on_Hf": 0.5}}, "Si_O_Si_bridges": 40, "oxygens_on_one_Si": 16, "O_O_bonds": 0}, "structure_from_the_learned_potentials": {"cell_angstrom": [10.5, 10.5, 29.0], "elements": "Si O Si Si Si O O Si O O Si O O O O O Si O Si O O O O Si O Si Si O O O O Si O O O Si Si Si O O O Si Si Si Si O Si O O O O O O Si O O Si O O O O O O O O O Si O O Si O O Hf Hf O O O O Hf O Hf O O O O O O O Hf O O O O Hf Hf O O O Hf Hf O O Hf Hf O O O Hf O O O O O O O Hf Hf O Hf O O O O O O O O Hf O Hf O Hf Hf O O Hf O Hf O Hf O Hf Hf O O O O O O Sr V Sr V Sr O O O Sr O O Sr O Sr", "tags": "0001010000011000011101010110001101000011101101101010110000110100111010112122212111221112112122221221222122112211222122111122111212112112212211111111111111111111111", "positions_angstrom": [[4.517, 4.554, 6.01], [3.075, 4.313, 6.704], [4.161, 9.939, 6.027], [6.988, 9.006, 11.559], [8.043, 7.101, 6.093], [4.12, 0.64, 10.077], [4.951, 3.144, 5.354], [3.866, 0.668, 8.508], [1.1, 3.578, 8.37], [8.564, 9.489, 8.459], [5.426, 1.963, 6.371], [0.8, 7.061, 9.759], [0.68, 3.733, 12.595], [9.339, 2.092, 8.098], [1.422, 2.11, 6.263], [8.844, 5.83, 5.496], [1.598, 0.598, 6.844], [7.143, 9.26, 13.155], [2.693, 10.341, 13.9], [8.385, 8.457, 10.862], [9.036, 8.365, 6.155], [5.047, 5.57, 11.86], [6.899, 2.22, 6.936], [9.618, 1.061, 18.043], [2.257, 0.732, 8.322], [4.925, 6.759, 10.782], [8.618, 9.943, 10.032], [7.51, 6.721, 7.591], [4.508, 1.939, 7.725], [8.569, 0.456, 6.202], [5.865, 4.18, 14.022], [2.193, 3.9, 11.989], [5.689, 4.797, 7.117], [3.208, 4.237, 13.21], [2.621, 10.382, 5.808], [6.006, 6.187, 7.889], [9.541, 4.578, 6.212], [8.461, 1.982, 6.717], [3.416, 7.254, 10.552], [5.768, 6.184, 9.48], [0.662, 6.699, 14.925], [9.264, 9.726, 6.992], [1.872, 6.729, 10.849], [4.639, 5.037, 13.338], [1.624, 3.633, 6.817], [1.843, 8.978, 14.224], [0.804, 7.788, 13.764], [5.227, 0.574, 5.556], [7.119, 10.425, 10.721], [0.638, 4.596, 5.953], [9.729, 3.724, 10.279], [5.017, 7.252, 7.169], [9.808, 0.314, 10.494], [3.608, 1.279, 11.482], [9.304, 4.631, 7.846], [4.519, 5.859, 5.019], [5.155, 7.275, 5.542], [0.322, 10.137, 7.036], [5.742, 8.067, 11.282], [4.766, 1.929, 12.276], [6.736, 7.377, 5.158], [9.29, 2.652, 18.151], [4.384, 8.617, 5.121], [4.37, 9.854, 7.667], [2.145, 5.102, 10.943], [8.92, 2.765, 12.684], [9.651, 3.971, 11.934], [8.979, 3.137, 5.695], [2.766, 0.064, 12.264], [10.008, 3.449, 8.731], [0.736, 3.693, 16.386], [9.149, 5.437, 12.194], [3.758, 2.965, 22.46], [2.091, 6.735, 19.636], [9.002, 1.554, 21.975], [3.761, 1.593, 23.935], [2.011, 4.083, 22.158], [6.052, 5.07, 19.109], [0.26, 2.968, 22.456], [8.749, 7.996, 18.096], [5.443, 1.398, 19.911], [2.497, 7.811, 17.971], [5.507, 1.554, 21.974], [3.756, 6.853, 23.906], [3.817, 5.612, 20.107], [0.606, 3.126, 20.257], [5.98, 10.059, 19.47], [2.014, 9.34, 22.146], [7.441, 3.65, 18.592], [1.764, 1.066, 14.417], [7.259, 4.414, 23.979], [7.561, 6.78, 14.763], [3.756, 4.411, 23.981], [0.262, 8.223, 22.427], [5.507, 5.561, 23.544], [9.007, 4.08, 22.164], [8.226, 0.296, 18.121], [3.765, 9.649, 23.965], [9.012, 0.298, 23.552], [4.114, 4.106, 18.762], [5.507, 4.081, 22.169], [0.261, 4.413, 23.973], [7.262, 8.22, 22.431], [1.736, 1.691, 16.406], [0.258, 6.853, 23.898], [5.504, 6.808, 21.952], [3.757, 8.126, 20.201], [0.379, 4.095, 18.468], [5.516, 9.338, 22.15], [2.011, 6.813, 21.948], [5.296, 10.157, 17.038], [3.511, 0.327, 19.654], [7.256, 1.595, 23.936], [0.263, 9.651, 23.965], [0.261, 1.594, 23.926], [9.181, 6.885, 19.707], [3.763, 8.22, 22.428], [7.256, 6.853, 23.907], [7.097, 9.161, 18.08], [5.555, 2.581, 18.273], [0.303, 6.166, 18.553], [9.78, 8.518, 13.816], [9.003, 6.809, 21.949], [7.266, 9.65, 23.97], [7.102, 2.62, 20.313], [3.797, 2.763, 20.332], [2.293, 4.985, 18.404], [2.01, 5.561, 23.537], [0.364, 7.884, 20.314], [7.256, 2.967, 22.462], [8.852, 4.92, 19.281], [5.447, 6.84, 19.852], [9.009, 5.561, 23.539], [2.127, 2.534, 18.228], [7.275, 7.758, 20.21], [5.514, 0.299, 23.554], [2.015, 1.557, 21.973], [1.835, 1.471, 19.885], [9.011, 9.338, 22.147], [2.014, 0.299, 23.551], [5.454, 7.81, 18.05], [3.846, 9.333, 18.345], [6.058, 5.324, 15.688], [7.572, 4.42, 16.564], [4.476, 6.196, 14.455], [6.323, 1.443, 15.334], [2.492, 10.398, 17.132], [3.776, 2.104, 16.018], [2.417, 2.437, 11.28], [0.324, 1.124, 12.378], [8.09, 8.358, 14.425], [2.527, 5.682, 16.053], [4.892, 0.841, 15.806], [6.828, 1.743, 13.048], [0.231, 0.51, 19.124], [1.352, 7.261, 12.339], [4.195, 10.332, 14.48], [0.447, 8.841, 17.155], [10.383, 0.8, 16.612], [4.617, 4.869, 16.885], [9.115, 6.408, 9.887], [7.858, 9.18, 15.809], [9.506, 4.79, 14.938]]}, "structure_after_r2SCAN": {"cell_angstrom": [10.5, 10.5, 29.0], "elements": "Si O Si Si Si O O Si O O Si O O O O O Si O Si O O O O Si O Si Si O O O O Si O O O Si Si Si O O O Si Si Si Si O Si O O O O O O Si O O Si O O O O O O O O O Si O O Si O O Hf Hf O O O O Hf O Hf O O O O O O O Hf O O O O Hf Hf O O O Hf Hf O O Hf Hf O O O Hf O O O O O O O Hf Hf O Hf O O O O O O O O Hf O Hf O Hf Hf O O Hf O Hf O Hf O Hf Hf O O O O O O Sr V Sr V Sr O O O Sr O O Sr O Sr", "tags": "0001010000011000011101010110001101000011101101101010110000110100111010112122212111221112112122221221222122112211222122111122111212112112212211111111111111111111111", "positions_angstrom": [[4.517, 4.554, 6.01], [3.075, 4.313, 6.704], [4.161, 9.939, 6.027], [7.037, 8.97, 11.543], [8.043, 7.101, 6.093], [4.235, 0.615, 10.038], [4.951, 3.144, 5.354], [3.866, 0.668, 8.508], [1.1, 3.578, 8.37], [8.564, 9.489, 8.459], [5.426, 1.963, 6.371], [0.849, 6.681, 9.652], [0.924, 3.787, 12.534], [9.339, 2.092, 8.098], [1.422, 2.11, 6.263], [8.844, 5.83, 5.496], [1.598, 0.598, 6.844], [7.256, 8.84, 13.121], [2.96, 9.976, 13.734], [8.385, 8.376, 10.77], [9.036, 8.365, 6.155], [5.187, 5.755, 11.864], [6.899, 2.22, 6.936], [10.282, 0.906, 17.863], [2.257, 0.732, 8.322], [4.975, 6.843, 10.709], [8.727, 9.878, 10.054], [7.51, 6.721, 7.591], [4.508, 1.939, 7.725], [8.569, 0.456, 6.202], [6.116, 4.174, 13.804], [2.433, 3.779, 11.925], [5.689, 4.797, 7.117], [3.483, 4.18, 13.096], [2.621, 10.382, 5.808], [6.006, 6.187, 7.889], [9.541, 4.578, 6.212], [8.461, 1.982, 6.717], [3.457, 7.178, 10.345], [5.837, 6.162, 9.474], [0.944, 6.383, 14.786], [9.264, 9.726, 6.992], [2.008, 6.456, 10.682], [4.842, 5.084, 13.302], [1.624, 3.633, 6.817], [2.001, 8.695, 14.071], [1.018, 7.46, 13.62], [5.227, 0.574, 5.556], [7.312, 10.451, 10.84], [0.638, 4.596, 5.953], [9.759, 3.634, 10.288], [5.017, 7.252, 7.169], [10.008, 0.126, 10.504], [3.691, 1.038, 11.507], [9.304, 4.631, 7.846], [4.519, 5.859, 5.019], [5.155, 7.275, 5.542], [0.322, 10.137, 7.036], [5.7, 8.246, 11.065], [4.839, 1.517, 12.41], [6.736, 7.377, 5.158], [9.883, 2.48, 17.949], [4.384, 8.617, 5.121], [4.37, 9.854, 7.667], [2.477, 4.866, 10.752], [9.282, 2.62, 12.755], [9.868, 3.876, 11.953], [8.979, 3.137, 5.695], [2.858, -0.265, 12.094], [10.008, 3.449, 8.731], [1.381, 3.521, 16.347], [9.228, 5.286, 12.201], [4.48, 2.802, 22.277], [2.785, 6.558, 19.535], [9.723, 1.392, 21.792], [4.482, 1.43, 23.751], [2.733, 3.92, 21.975], [6.689, 4.899, 18.82], [0.981, 2.806, 22.272], [9.384, 7.747, 17.875], [6.113, 1.19, 19.741], [3.188, 7.607, 17.837], [6.228, 1.392, 21.791], [4.478, 6.69, 23.722], [4.53, 5.424, 19.952], [1.292, 2.933, 20.068], [6.556, 9.861, 19.12], [2.735, 9.177, 21.963], [8.023, 3.441, 18.402], [2.212, 0.789, 14.3], [7.98, 4.251, 23.796], [7.885, 6.547, 14.763], [4.477, 4.248, 23.797], [0.984, 8.06, 22.243], [6.228, 5.398, 23.361], [9.729, 3.917, 21.98], [8.954, 0.029, 17.954], [4.486, 9.486, 23.781], [9.733, 0.136, 23.369], [4.697, 3.879, 18.618], [6.228, 3.918, 21.985], [0.982, 4.251, 23.79], [7.983, 8.057, 22.247], [2.472, 1.459, 16.285], [0.98, 6.69, 23.715], [6.226, 6.645, 21.769], [4.48, 7.934, 20.018], [0.944, 3.956, 18.363], [6.238, 9.175, 21.966], [2.733, 6.65, 21.765], [5.926, 9.862, 16.664], [4.188, 0.11, 19.494], [7.978, 1.432, 23.753], [0.985, 9.488, 23.781], [0.982, 1.431, 23.742], [9.844, 6.713, 19.528], [4.484, 8.058, 22.245], [7.978, 6.691, 23.724], [7.761, 8.933, 17.804], [6.188, 2.367, 18.117], [0.953, 6.045, 18.335], [10.001, 8.164, 13.512], [9.724, 6.647, 21.766], [7.987, 9.487, 23.786], [7.785, 2.425, 20.112], [4.489, 2.544, 20.186], [2.86, 4.767, 18.441], [2.732, 5.398, 23.354], [1.048, 7.741, 20.103], [7.978, 2.804, 22.278], [9.49, 4.757, 19.039], [6.144, 6.642, 19.669], [9.73, 5.398, 23.356], [3.036, 2.323, 18.037], [7.964, 7.596, 20.017], [6.235, 0.136, 23.37], [2.736, 1.394, 21.79], [2.571, 1.315, 19.71], [9.733, 9.175, 21.964], [2.736, 0.136, 23.367], [6.14, 7.562, 17.823], [4.559, 9.146, 18.164], [6.432, 5.126, 15.605], [7.937, 4.092, 16.313], [4.746, 6.134, 14.5], [6.85, 0.811, 14.601], [3.136, 10.184, 16.999], [4.468, 1.663, 15.608], [2.553, 2.246, 11.359], [0.438, 0.829, 12.538], [8.393, 8.073, 14.28], [2.89, 5.684, 16.125], [5.453, 0.328, 15.294], [6.938, 2.16, 12.671], [0.94, 0.403, 18.924], [1.564, 6.922, 12.196], [4.468, 9.736, 14.225], [1.075, 8.717, 17.256], [11.054, 0.658, 16.441], [4.967, 4.554, 16.702], [9.121, 6.288, 9.975], [8.385, 8.974, 15.638], [10.009, 4.387, 15.002]]}, "run_times": ["melt and quench of 2 cells with the learned potential PET-MAD, 64 runs (163 atoms): 2,560 to 5,248 s each on 4 vCPUs (AMD EPYC, Intel Xeon).", "r²SCAN relaxation, 128 runs (163 atoms): 107 to 1,574 s each on 16 vCPUs (AMD EPYC, Intel Xeon).", "HSE06 single point, 4 runs (163 atoms): 439 to 1,027 s each on 16 vCPUs (AMD EPYC, Intel Xeon)."]}